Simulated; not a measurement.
{"formula": "SrGeO3", "space_group": "Pm-3m", "property": "the elastic constants, and the bulk, shear and Young's moduli", "method": {"name": "small strains, starting from the crystal as relaxed in BEEF-vdW", "program": "VASP 6.6.1", "run_in": "BEEF-vdW", "as_run": ["VASP strained the relaxed crystal, in BEEF-vdW."], "in_general": "The cell is strained slightly along each independent direction, its atoms are relaxed, and the elastic constants are read from the stresses, in the ground state's own method and magnetic order. The moduli are Hill's means for a dense polycrystal at 0 K. They say how a perfect crystal gives at first, and nothing of when it yields or breaks. Our DFT code, VASP or ABINIT gives the forces and stresses, and our own scripts fit the constants to them. Outside our DFT code they also relax the atoms, and they correct VASP's stress for its cutoff."}, "notes": ["VASP strained the relaxed crystal, in BEEF-vdW."], "values": {"bulk_modulus_in_GPa": 152, "shear_modulus_in_GPa": 115, "Young's_modulus_in_GPa": 276}, "structure": {"cell": {"a": 3.864}, "sites": [["Sr", "1a", 0, 0, 0], ["Ge", "1b", 0.5, 0.5, 0.5], ["O", "3c", 0, 0.5, 0.5]], "relaxed_in": "BEEF-vdW", "starting_structure": "a measured one from the Crystallography Open Database"}, "notes_on_the_results": {"notes": ["Elastic constants in GPa (atoms relaxed under strains of about 2%): C₁₁ = 267, C₁₂ = 93.8, C₄₄ = 140.", "A polycrystal, by Hill's mean: bulk modulus 152 GPa, shear modulus 115 GPa, Young's modulus 276 GPa, Poisson's ratio 0.20."]}, "run_times": {"this_calculation": ["The learned potential PET-OMat, finite-difference Hessian to precondition DFT's relaxation, 2 runs (5 atoms): 1 s each on 4 vCPUs (AMD EPYC).", "VASP, BEEF-vdW relaxation in a fixed cell for the elastic constants, 2 runs (5 atoms, 18×18×18 k-mesh, 1 step): 3.5 to 4.2 min each on 16 vCPUs (AMD EPYC).", "Together these used 2.1 vCPU-hours."]}}